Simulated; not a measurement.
{"formula": "Li2WO4", "space_group": "R-3", "property": "formation and cohesive energy", "units": {"formation energy": "eV per atom", "cohesive energy": "eV per atom"}, "notes": ["The measured volume is a single paper's, mostly at room temperature, and other papers' can differ from it by 1 or 2%.", "These energies are for 0 K, without zero-point motion, and without spin–orbit coupling unless their method names it.", "The starting structure is a measured one from the Crystallography Open Database, with 42 atoms in the primitive cell.", "The ground states with a U are in PBE+U (U = 6.2 eV on W).", "A method without structure_from relaxed the crystal itself. Its time sums all of its runs on this crystal, with any search of magnetic orders. A method with structure_from starts from that ground state, whose runs its time leaves out, and so does one with relaxed_again_from, which then relaxes the crystal by its own method. Runs on elements and free atoms, which many crystals share, are mostly left out too. Machines differ, so like runs' times can differ severalfold. K-points are counted before symmetry."], "calculated": {"learned potentials": [{"method": "PET-MAD (a learned potential that was trained on r²SCAN), at its own relaxed structure and not DFT's", "program": "UPET 0.3.1; MACE 0.3.16; ASE 3.30", "values": {"formation energy": -2.434}, "vCPU_hours": 0.75, "longest_run": "The learned potentials MACE-MPA-0, PET-MAD, PET-OMat and PET-OMATPES, relaxation in each (56 atoms): 76 s on 4 vCPUs (Intel Xeon)", "time_is_shared_with": ["PET-OMATPES"]}, {"method": "PET-OMATPES (a learned potential that was trained on r²SCAN), at its own relaxed structure and not DFT's", "program": "UPET 0.3.1; MACE 0.3.16; ASE 3.30", "values": {"formation energy": -2.391}, "vCPU_hours": 0.75, "longest_run": "The learned potentials MACE-MPA-0, PET-MAD, PET-OMat and PET-OMATPES, relaxation in each (56 atoms): 76 s on 4 vCPUs (Intel Xeon)", "time_is_shared_with": ["PET-MAD"]}], "the local density approximation": [{"method": "LDA", "program": "our DFT code", "notes": ["Its PAW files were made for PBE, and in tests two programs' LDA formation energies typically differed by 0.01 eV per atom, and by 0.02 in oxides."], "values": {"formation energy": -2.482}, "volume_above_measured_percent": -6.6, "vCPU_hours": 0.28, "longest_run": "Our DFT code, LDA single point (42 atoms, 3×3×3 k-mesh, spin-polarised): 15 s on 16 vCPUs (AMD EPYC)"}], "GGAs": [{"method": "BLYP", "program": "our DFT code", "values": {"formation energy": -2.502}, "volume_above_measured_percent": 5.9, "vCPU_hours": 0.43, "longest_run": "Our DFT code, BLYP single point with band energies (42 atoms, 3×3×3 k-mesh, bands at 47 k-points): 33 s on 16 vCPUs (AMD EPYC)"}, {"method": "PBE", "program": "VASP 6.6.1", "values": {"formation energy": -2.293}, "volume_above_measured_percent": 3.9}, {"method": "PBE", "program": "our DFT code", "values": {"formation energy": -2.296}, "volume_above_measured_percent": 3.7, "vCPU_hours": 0.31, "longest_run": "Our DFT code, PBE relaxation (42 atoms, 3×3×3 k-mesh, 6 steps): 23 s on 16 vCPUs (AMD EPYC)"}, {"method": "PBEsol", "program": "our DFT code", "values": {"formation energy": -2.282}, "volume_above_measured_percent": -0.4, "vCPU_hours": 0.35, "longest_run": "Our DFT code, PBEsol single point (42 atoms, 80 k-points): 16 s on 16 vCPUs (AMD EPYC)"}, {"method": "PBEsol", "program": "VASP 6.6.1", "values": {"formation energy": -2.282}, "volume_above_measured_percent": -0.1}, {"method": "revPBE", "program": "our DFT code", "values": {"formation energy": -2.208}, "volume_above_measured_percent": 8.7, "vCPU_hours": 0.31, "longest_run": "Our DFT code, revPBE single point (42 atoms, 3×3×3 k-mesh, spin-polarised): 15 s on 16 vCPUs (AMD EPYC)"}, {"method": "RPBE", "program": "our DFT code", "values": {"formation energy": -2.217}, "volume_above_measured_percent": 9.5, "vCPU_hours": 0.31, "longest_run": "Our DFT code, RPBE single point (42 atoms, 3×3×3 k-mesh, spin-polarised): 16 s on 16 vCPUs (AMD EPYC)"}], "GGAs with dispersion forces": [{"method": "BEEF-vdW", "program": "VASP 6.6.1", "values": {"formation energy": -2.349}, "volume_above_measured_percent": 4.8}, {"method": "optB86b-vdW", "program": "VASP 6.6.1", "values": {"formation energy": -2.381}, "volume_above_measured_percent": 0.6}, {"method": "optB88-vdW", "program": "VASP 6.6.1", "values": {"formation energy": -2.486}, "volume_above_measured_percent": 0.5}, {"method": "PBE+D3", "program": "our DFT code", "values": {"formation energy": -2.292}, "volume_above_measured_percent": -0.4, "vCPU_hours": 0.45, "longest_run": "Our DFT code, PBE+D3 single point with band energies (42 atoms, 3×3×3 k-mesh, bands at 48 k-points): 32 s on 16 vCPUs (AMD EPYC)"}, {"method": "rev-vdW-DF2", "program": "VASP 6.6.1", "values": {"formation energy": -2.383}, "volume_above_measured_percent": 0.9}, {"method": "revPBE+D3", "program": "our DFT code", "values": {"formation energy": -2.204}, "volume_above_measured_percent": 0.1, "vCPU_hours": 0.29, "longest_run": "Our DFT code, revPBE+D3 single point with band energies (42 atoms, 3×3×3 k-mesh, bands at 70 k-points): 31 s on 16 vCPUs (AMD EPYC)"}, {"method": "rVV10", "program": "VASP 6.6.1", "values": {"formation energy": -2.429}, "volume_above_measured_percent": 0.7}, {"method": "vdW-DF-cx", "program": "VASP 6.6.1", "values": {"formation energy": -2.302}, "volume_above_measured_percent": 1.9}, {"method": "vdW-DF2", "program": "VASP 6.6.1", "values": {"formation energy": -2.647}, "volume_above_measured_percent": 4.5}, {"method": "vdW-DF3-opt2", "program": "VASP 6.6.1", "values": {"formation energy": -2.406}, "volume_above_measured_percent": -0.1}, {"method": "BEEF-vdW, with its ensemble's spread", "program": "VASP 6.6.1", "relaxed_again_from": "r²SCAN", "uncertainty_of_the_calculation": {"formation energy": 0.23}, "values": {"formation energy": -2.349}}], "meta-GGAs": [{"method": "LAK", "program": "VASP 6.6.1", "values": {"formation energy": -2.506}, "volume_above_measured_percent": -0.7}, {"method": "MS2", "program": "VASP 6.6.1", "values": {"formation energy": -2.271}, "volume_above_measured_percent": -1.1}, {"method": "r²SCAN", "program": "our DFT code", "values": {"formation energy": -2.422, "cohesive energy": 5.63}, "volume_above_measured_percent": -0.9, "vCPU_hours": 0.29, "longest_run": "Our DFT code, r²SCAN single point with band energies (42 atoms, 3×3×3 k-mesh, bands at 48 k-points): 19 s on 16 vCPUs (Intel Xeon)"}, {"method": "r²SCAN", "program": "VASP 6.6.1", "values": {"formation energy": -2.424, "cohesive energy": 5.62}, "volume_above_measured_percent": -0.5}, {"method": "r²SCAN", "program": "ABINIT 10.8.3", "notes": ["With this program's PAW files, the formation energies of some oxides, nitrides and fluorides lay 0.04 to 0.07 eV per atom from another program's in tests."], "values": {"formation energy": -2.404}, "volume_above_measured_percent": -0.2}, {"method": "r²SCAN+D3", "program": "our DFT code", "values": {"formation energy": -2.424}, "volume_above_measured_percent": -2.6, "vCPU_hours": 0.4, "longest_run": "Our DFT code, r²SCAN+D3 single point with band energies (42 atoms, 3×3×3 k-mesh, bands at 48 k-points): 39 s on 16 vCPUs (AMD EPYC)"}, {"method": "r²SCAN+D4", "program": "our DFT code", "values": {"formation energy": -2.438}, "volume_above_measured_percent": -0.6, "vCPU_hours": 0.34, "longest_run": "Our DFT code, r²SCAN+D4 single point (42 atoms, 3×3×3 k-mesh, spin-polarised): 18 s on 16 vCPUs (AMD EPYC)"}, {"method": "r²SCAN+rVV10", "program": "our DFT code", "values": {"formation energy": -2.424, "cohesive energy": 5.71}, "volume_above_measured_percent": -2.6, "vCPU_hours": 0.5, "longest_run": "Our DFT code, r²SCAN+rVV10 relaxation (42 atoms, 3×3×3 k-mesh, 5 steps): 21 s on 16 vCPUs (AMD EPYC)"}, {"method": "SCAN", "program": "VASP 6.6.1", "values": {"formation energy": -2.429}, "volume_above_measured_percent": -1.6}, {"method": "r²SCAN+rVV10, corrected for spin–orbit coupling", "program": "our DFT code", "structure_from": "r²SCAN+rVV10", "spin_orbit_shift_from": {"formation energy": "r²SCAN+rVV10+SOC in our DFT code", "cohesive energy": "r²SCAN+rVV10+SOC in our DFT code"}, "values": {"formation energy": -2.417, "cohesive energy": 5.66}, "vCPU_hours": 0.11, "longest_run": "Our DFT code, r²SCAN+rVV10+SOC single point with band energies (42 atoms, 3×3×3 k-mesh, bands at 12 k-points): 24 s on 16 vCPUs (AMD EPYC)"}, {"method": "r²SCAN, corrected for spin–orbit coupling", "program": "our DFT code", "structure_from": "r²SCAN", "spin_orbit_shift_from": {"formation energy": "r²SCAN+SOC in our DFT code", "cohesive energy": "r²SCAN+SOC in our DFT code"}, "values": {"formation energy": -2.415, "cohesive energy": 5.57}, "vCPU_hours": 0.08, "longest_run": "Our DFT code, r²SCAN+SOC single point with band energies (42 atoms, 3×3×3 k-mesh, bands at 12 k-points): 18 s on 16 vCPUs (AMD EPYC)"}], "functionals with a Hubbard U": [{"method": "PBE+U", "program": "our DFT code", "is_fitted_to_such_measurements": true, "notes": ["The reference energies of O₂, F₂, Cl₂ and each metal with a U, and most values of U, were fitted to measured formation enthalpies, which may have included this crystal's."], "values": {"formation energy": -2.382}, "volume_above_measured_percent": 3.8, "vCPU_hours": 0.45, "longest_run": "Our DFT code, PBE+U single point (42 atoms, 4×4×4 k-mesh): 25 s on 16 vCPUs (Intel Xeon)"}], "hybrid functionals": [{"method": "B3LYP", "program": "our DFT code", "values": {"formation energy": -2.523}, "volume_above_measured_percent": 2.3, "vCPU_hours": 1.0, "longest_run": "Our DFT code, B3LYP relaxation (42 atoms, 2×2×2 k-mesh, 6 steps): 99 s on 16 vCPUs (AMD EPYC)"}, {"method": "HSE06", "program": "our DFT code", "values": {"formation energy": -2.289}, "volume_above_measured_percent": 0.6, "vCPU_hours": 1.1, "longest_run": "Our DFT code, HSE06 single point with band energies (42 atoms, 3×3×3 k-mesh, bands at 2 k-points): 79 s on 16 vCPUs (AMD EPYC)"}, {"method": "HSE06", "program": "VASP 6.6.1", "values": {"formation energy": -2.292}, "volume_above_measured_percent": 0.6}, {"method": "HSE06+D3", "program": "our DFT code", "values": {"formation energy": -2.255}, "volume_above_measured_percent": -3.9, "vCPU_hours": 1.1, "longest_run": "Our DFT code, HSE06 single point with band energies (42 atoms, 3×3×3 k-mesh, bands at 3 k-points): 51 s on 16 vCPUs (AMD EPYC)"}, {"method": "HSEsol", "program": "our DFT code", "values": {"formation energy": -2.298}, "volume_above_measured_percent": -2.4, "vCPU_hours": 2.3, "longest_run": "Our DFT code, HSEsol single point with band energies (42 atoms, 3×3×3 k-mesh, bands at 2 k-points): 4.4 min on 16 vCPUs (AMD EPYC)"}, {"method": "PBE0", "program": "our DFT code", "values": {"formation energy": -2.297}, "volume_above_measured_percent": 0.4, "vCPU_hours": 0.9, "longest_run": "Our DFT code, PBE0 single point with band energies (42 atoms, 3×3×3 k-mesh, bands at 2 k-points): 48 s on 16 vCPUs (AMD EPYC)"}, {"method": "r²SCAN0", "program": "our DFT code", "values": {"formation energy": -2.381}, "volume_above_measured_percent": -2.4, "vCPU_hours": 0.88, "longest_run": "Our DFT code, r²SCAN0 relaxation (42 atoms, 2×2×2 k-mesh, 6 steps): 53 s on 16 vCPUs (AMD EPYC)"}, {"method": "r²SCANh", "program": "our DFT code", "values": {"formation energy": -2.405}, "volume_above_measured_percent": -1.5, "vCPU_hours": 0.73, "longest_run": "Our DFT code, r²SCANh single point with band energies (42 atoms, 3×3×3 k-mesh, bands at 2 k-points): 46 s on 16 vCPUs (AMD EPYC)"}, {"method": "HSE06, corrected for spin–orbit coupling", "program": "our DFT code", "structure_from": "HSE06", "spin_orbit_shift_from": {"formation energy": "r²SCAN+SOC in our DFT code"}, "values": {"formation energy": -2.283}, "vCPU_hours": 2.0, "longest_run": "Our DFT code, HSE06+SOC single point with band energies (42 atoms, 2×2×2 k-mesh, bands at 3 k-points): 3.3 min on 32 vCPUs (Intel Xeon)"}], "quantum Monte Carlo and coupled clusters": [{"method": "diffusion Monte Carlo", "program": "QMCPACK 4.4.0; Quantum ESPRESSO 7.5", "structure_from": "r²SCAN", "uncertainty_of_the_calculation": {"cohesive energy": 0.07}, "notes": ["In our tests, compounds of Nb, Mo, Rh, Pd, W and Pt were bound too weakly, by up to 1.5 eV for each such atom, so the cohesive energy of Li₂WO₄ may be up to 0.21 eV per atom too low, beyond its error.", "Spin–orbit coupling, which is left out, lowers the free atoms by about 0.05 eV per atom, by measured or calculated levels, so the cohesive energy of Li₂WO₄ is too high by up to about that much, here and in a functional alike."], "values": {"cohesive energy": 5.55}}]}, "without_a_value": [{"methods": ["AM05 in VASP"], "why": "It gave no result. The electrons did not reach self-consistency."}, {"methods": ["revTPSS in VASP"], "why": "Our set-up doesn't run it."}, {"methods": ["r²SCAN-L in VASP"], "why": "Our set-up doesn't run it."}, {"methods": ["OFR2 in VASP"], "why": "Our set-up doesn't run it."}, {"methods": ["AFQMC on cohesion, on r²SCAN in our DFT code"], "why": "Our set-up doesn't run it: Its cell has over 96 electrons to be walked, which is too many for the memory that a run is given here, in the larger basis that a cohesive energy needs."}, {"methods": ["the RPA on formation and cohesion, on r²SCAN in our DFT code"], "why": "Our set-up doesn't run it: For the cell of this crystal, with 42 atoms in 567 Å³, one of the RPA's runs could outlast the 20 hours on 32 vCPUs that a run is given here. The time also goes by a cell's electrons and its symmetry."}]}